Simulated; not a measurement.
{"formula": "ZnTiO3", "space_group": "R3c", "property": "Bader charges", "method": {"name": "r²SCAN, with Bader's analysis of the density", "program": "our DFT code", "known_error": "In our tests on over 100 crystals, our DFT code's and VASP's mean charges of an element differed by 0.01 e in the median, and by about 0.3 e at most, in perchlorates, where our DFT code's match a calculation with all the electrons."}, "notes": ["A Bader charge is not an oxidation state: in a salt it's usually smaller, and in an alloy it also counts how the atoms share the space.", "Our own script averages the atoms' charges, and gives any maximum of the density on a bond between two like atoms of a non-metal or metalloid to those atoms.", "The remaining notes are on the crystal's structure and ground state.", "A real form can lie above another if it is made at high pressure or temperature. DFT can also misrank two forms, as r²SCAN puts rutile above anatase, and hcp Co above bcc.", "In a wide-gap oxide of Ti, V, Nb, Ta, Mo or W, the gap in r²SCAN is typically 0 to 15% below the measured edge of absorption, by our tests."], "values": {"mean_charges_e": {"Zn": 1.38, "Ti": 2.34, "O": -1.24}, "mean_basin_volumes_Å3": {"Zn": 8.9, "Ti": 7.0, "O": 11.8}}, "structure": {"cell": {"a": 5.084, "c": 13.745}, "sites": [["Zn", "6a", 0, 0, 0], ["Ti", "6a", 0, 0, 0.2206], ["O", "18b", 0.0431, 0.3434, 0.2833]], "relaxed_in": "r²SCAN", "starting_structure": "a calculated one from the Materials Project"}, "ground_state": {"method": "r²SCAN", "program": "our DFT code", "energy_above_hull_meV_per_atom": 35, "magnetic_order": "none"}, "notes_on_the_results": {"notes": ["The remaining notes are on the crystal's structure and ground state.", "Another structure of this formula, one from the Materials Project in space group R-3, lies 26 meV per atom below the crystal."]}, "run_times": {"this_property": ["Our DFT code, r²SCAN single point with Bader charges (10 atoms, 432 k-points): 22 s on 4 vCPUs (Intel Xeon)."]}}